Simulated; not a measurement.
{"formula": "CuBO2", "space_group": "I-42d", "property": "point defect", "of": {"defect": "Pr on Cu's site"}, "method": {"name": "r²SCAN supercell at one k-point, searched from several starting structures in PBEsol, corrected for its size, and set against HSE06's band edges, with the 4f electrons of Pr held in the core, as many as Pr³⁺ has", "program": "VASP 6.6.1, with our DFT code for the band edges and the permittivity, and pydefect 0.10.1 for the correction", "known_error": "This sort of defect wasn't checked systematically, but donors' levels deeper than 0.1 eV were 0.4 eV from measured ones on average, and anion vacancies' 0.6 eV; any level at which the 4f shell of Pr gains or loses an electron is missing, and so is any charge that needs one; formation energies were 0.5 eV off for Schottky and Frenkel pairs, nearly all in halides, and a like calculation of neutral oxygen vacancies was 0.8 eV off."}, "notes": ["Charges from +2 to 0 were calculated, in a supercell of 104 atoms whose images lie 9.7 Å apart. There, at one mean-value k-point, away from Γ, VASP relaxed ten defect structures with PBEsol, and then, with r²SCAN, the best at each charge that the defect held. A relaxation stops, often at its first step in the second functional, once it is predicted to gain under 4 meV more in the first or 8 meV in the second, and that gain is counted. One that runs out of steps may have up to 50 meV left. The size correction (after Kumagai and Oba) uses a static permittivity of 9.9 to 11.2 by axis.", "The 4f electrons of Pr are held in the core, so any band edge, level or trapping that they would bring is left out.", "The remaining notes are on the crystal's structure and ground state.", "r²SCAN binds monovalent Cu in oxides too weakly against divalent Cu and the metal, by about 0.1 eV for each Cu atom in our test against measurement. So it makes Cu₂O unstable against CuO and Cu, though the real one is stable.", "r²SCAN puts Cu's and Ag's filled d levels too high, so such a compound's gap is typically 0.8 to 1.5 eV too narrow, and can close."], "caution": "Some of these results are doubtful; see the notes after them.", "structure": {"cell": {"a": 4.326, "c": 6.856}, "sites": [["Cu", "4a", 0, 0, 0], ["B", "4b", 0, 0, 0.5], ["O", "8d", 0.3694, 0.25, 0.125]], "relaxed_in": "r²SCAN", "starting_structure": "a guess, made by putting other elements into a known structure and scaling its cell"}, "values": {"host_band_gap_eV": 2.9, "stable_charges": [2, 1], "further_charges_may_be_stable": true, "transition_levels": [{"charges": "+2/+1", "above_valence_band_eV": null, "below_conduction_band_eV": null}], "formation_energy_with_fermi_level_at_valence_band_top_eV": {"+2": 2.2, "+1": null}, "formation_energy_with_fermi_level_in_mid_gap_eV": 5.1, "growth_for_these_energies": {"favours_the_defect": "most", "chemical_potentials_from_elements_at_0_K_eV": {"Pr": -7.54, "Cu": 0.0}, "in_equilibrium_with": ["the phases into which the crystal would decompose, in its place", "elemental Cu", "solid CuB₂O₄ from the Materials Project", "solid PrB₃O₆ from the Materials Project"]}}, "ground_state": {"method": "r²SCAN", "program": "our DFT code", "energy_above_hull_meV_per_atom": 232, "magnetic_order": "none"}, "notes_on_the_results": {"notes": ["Aligned by the mean electrostatic potential, HSE06's valence-band top lies 1.43 eV below r²SCAN's, and its conduction-band bottom 0.35 eV above r²SCAN's, whose gap is 1.12 eV with the supercell's settings. Unless it is said below, a deep level stays put while those edges move, so its depth changes by that edge's shift.", "The level (+2/+1) isn't settled: at a charge of +1, no state was found that holds its electron, but with a calculated band mass of 0.53 free-electron masses that would be bound too tightly for a hydrogen-like model. It isn't known whether the defect can turn negative.", "At a charge of +2, it has 8 O at 2.29 to 2.77 Å, where Cu had 8 O at 2.11 to 2.85 Å.", "The competing phases have Pr only as trivalent, so a real phase with another valence could raise the defect's least cost. These energies put the crystal 232 meV per atom above its competing phases of other formulas, so it is taken as level with them, which narrows the chemical potentials' range or fixes them.", "These further numbers aren't settled. With a calculated band mass of 0.53 free-electron masses, a hydrogen-like model would bind the electron at a charge of +1 by roughly 0.27 eV, though it doesn't hold for so tight an orbit.", "Whether a charge more negative than +1 is stable isn't known, since that turns on an energy that this method can't give.", "These numbers aren't settled, and are only for information. With the Fermi level at the valence-band top, the formation energy came out at 4.85 eV or less at a charge of +1 and 7.69 eV or less at 0. A bound isn't a run's energy, but that of the next charge with a weakly bound carrier added.", "O₂ is taken as no richer than at 1000 K and 1 bar, and all else is at 0 K. No growth is in equilibrium with so unstable a crystal. Its own atoms' chemical potentials are on average 0.23 eV higher than those that are used, and one element's may be many times that, which would shift the formation energies, but not the levels.", "Only the nearest neighbours are listed, so longer bonds may be left out. HSE06 often makes so wide a gap too narrow, by a few tenths of an eV or, in the widest, by over 2 eV, so levels may lie further from one edge or both than is given, and one just inside the true gap may be missed. The edges' error also passes into the formation energies of charged states, and of those with a shallow or localised carrier."]}, "run_times": {"this_property": ["Our DFT code, r²SCAN single point (8 atoms, 128 k-points): 5 s on 4 vCPUs (AMD EPYC).", "Our DFT code, HSE06 single point with band energies (8 atoms, 245 k-points, bands at 1 k-point): 13 min on 16 vCPUs (AMD EPYC).", "Our DFT code, r²SCAN single point with band energies (8 atoms, 7×7×7 k-mesh, bands at 4 k-points): 8 s on 4 vCPUs (AMD EPYC).", "Our DFT code, r²SCAN DFPT Γ-point phonons, permittivity and Born charges with their ground state (8 atoms, 7×7×7 k-mesh, further k-points of its own for the field's response): 22 s on 16 vCPUs (AMD EPYC).", "pydefect, finite-size charge corrections, 6 runs: 2 to 3 s each on 4 vCPUs, summing to 14 s.", "Its runs, timed or not, include those on the perfect crystal, and any on an element, but not those behind its hull of competing phases."]}}